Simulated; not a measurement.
{"formula": "RbAsCl6", "space_group": "F-43m", "property": "refractive index and optical absorption", "method": {"name": "r²SCAN+rVV10 by independent particles, moved to HSE06's gap, without excitons, local fields, phonons or spin–orbit coupling", "program": "dft", "known_error": "In our tests on 54 crystals with direct gaps over 1.2 eV, it missed the refractive index measured below the gap by 3% on average, while Abbe numbers were about a quarter too high, and absorption near the edge was often only half the measured."}, "notes": ["The onsets share the error of HSE06's gap. In our tests on 150 semiconductors to which it gave 1 to 4 eV, HSE06 missed the measured gap by 0.3 eV on average, and was up to about 1 eV too narrow in ionic ones."], "caution": "Some of these results are doubtful; see the notes after them.", "values": {"refractive_index_at_long_wavelengths": 1.79, "electronic_permittivity": 3.21, "refractive_index_at_589_nm": 1.87, "abbe_number": null, "onset_of_direct_absorption_at_1_per_μm_eV": 2.63, "onset_above_band_gap_eV": 0.78, "onset_of_direct_absorption_at_10_per_μm_eV": 3.35, "direct_absorption_at_589_nm_per_μm": 0, "efficiency_of_an_ideal_solar_cell_0.5_μm_thick_by_direct_absorption_percent": 6.9}, "structure": {"cell": {"a": 9.745}, "sites": [["Rb", "4a", 0, 0, 0], ["As", "4c", 0.25, 0.25, 0.25], ["Cl", "24g", 0.0177, 0.25, 0.25]], "relaxed_in": "r²SCAN+rVV10", "starting_structure": "a calculated one, made by putting other elements into a structure from the Materials Project or the Crystallography Open Database and relaxing it with the learned potential PET-OMat"}, "ground_state": {"method": "r²SCAN+rVV10", "program": "dft", "energy_above_hull_meV_per_atom": 23, "magnetic_order": "none"}, "notes_on_the_results": {"notes": ["Every transition is moved up by 0.95 eV, which makes the least direct gap 1.85 eV, as in HSE06. That is also its band gap.", "The transition across r²SCAN+rVV10's least direct gap, at Γ, is forbidden or nearly so: its Kane energy 2|p|²/m is under 0.01 eV. The first transition at that point whose mean Kane energy is 1 eV or more lies 0.77 eV higher.", "Direct absorption that is under 1 per μm, but can still matter in a thick piece, begins at the least direct gap of 1.85 eV.", "Up to 9 eV, the mean ε₂, smoothed by 0.1 eV, has peaks of 1.3 at 3.5 eV, 4.7 at 7.5 eV and 4.6 at 8.5 eV.", "The index rises by 0.1209 from 656 to 486 nm, for an Abbe number of 7.2, which doesn't count, since the crystal absorbs at or near those wavelengths.", "Sunlight (AM1.5G) offers 18.2 mA/cm² above the band gap of 1.85 eV, of which a film 500 nm thick on a mirror, with no reflection at its front, absorbs 4.9. With only the radiative loss of a perfect absorber with that gap, a film's efficiency would be 6.9%. That is as uncertain as the absorption near the edge.", "The shift exceeds the gap that it corrects, so the strength of the absorption near the edge is uncertain.", "The remaining notes are on the crystal's structure and ground state.", "The crystal lies 23 meV per atom above another structure of this formula, one built by analogy with a form of CsAsCl₆, in space group C2/c.", "At its size, the gap in r²SCAN+rVV10 is typically 20 to 40% too narrow, by our tests, and can be under half the real one."]}, "run_times": {"this_property": ["HSE06 single point (8 atoms, 4×4×4 k-mesh): 13 s on 16 vCPUs (Intel Xeon).", "r²SCAN+rVV10 single point with independent-particle optics (8 atoms, 5×5×5 k-mesh, 75 bands, k·p interpolation between the k-points): 20 s on 4 vCPUs (Intel Xeon).", "r²SCAN+rVV10 single point with independent-particle optics (8 atoms, 5×5×5 k-mesh, 1 k-point for the optics, 14 empty bands): 13 s on 4 vCPUs (Intel Xeon).", "Together these used 5.7 vCPU-minutes."]}}